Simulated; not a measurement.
{"molecule": "ZrCl3(OMe)", "what": "How trichloro(methoxo)zirconium ionises, takes up an electron and breaks into ions, in the gas", "formula": "CH3Cl3OZr", "ligands": {"OMe": "methoxo"}, "about": "Each species is calculated as one molecule in vacuum, in its lowest form found. Molecules are chosen to fill series, and some have never been made.", "series": ["The ions of MCl3(OMe), in the gas", "The ions of ZrCl3X, in the gas", "The ions of ZrClₙ(OMe), in the gas", "The ions of ZrCl₄₋ₙ(OMe)ₙ, in the gas", "Ions by the loss of Cl from MCl3(OMe), in the gas", "Ions by the loss of Cl from ZrCl3X, in the gas", "Ions by the loss of Cl from ZrClₙ(OMe), in the gas", "Ions by the loss of Cl from ZrCl₄₋ₙ(OMe)ₙ, in the gas", "Ions by the loss of OMe from MCl3(OMe), in the gas", "Ions by the loss of X from ZrCl3X, in the gas", "Ions by the loss of OMe from ZrClₙ(OMe), in the gas", "Ions by the loss of OMe from ZrCl₄₋ₙ(OMe)ₙ, in the gas"], "method": {"program": "PySCF 2.15.1, with density fitting. Our own code converges most of its orbitals, by direct minimisation, moves the atoms, and does some of its sums in a faster order.", "structures": "Relaxed in ωB97X-D3(BJ) and def2-TZVP (def2-SVP on C and H past 12 atoms), with core potentials beyond Kr, and with diffuse s and p functions for an anion. Differences of its forces gave the harmonic vibrations. Hirshfeld's charges and spins rest on spherical, spin-restricted Hartree–Fock atoms in their ground configurations, with fractional fillings.", "search": "A neutral's shapes, conformers and spins were searched with the learned potential OrbMol-v2, and then with DFT. Each ion was relaxed in its likely spins, first in def2-SVP, from the neutral's structure, from forms that the potential proposed and, with up to 8 atoms, from stretched and bent ones. It's the lowest form that any start reached, even if its bonds changed. Other isomers weren't searched for, and may lie lower.", "energies": "Differences of single points on those structures, with all electrons and scalar relativity (X2C), in x2c-TZVPPall with diffuse s, p and d functions (on H, x2c-TZVPall with a diffuse s). Each electronic state is the lowest found in ωB97X-D3(BJ), and the other methods start from it. Open shells are unrestricted, and so is a singlet where that was found to lower it. The main method is ωB97M-V, whose VV10 term is added after convergence, and B2GP-PLYP is a double hybrid. Each species has the spin that is lowest in ωB97M-V, unless all three other functionals put another lower. PBE0, and r²SCAN more so, tend to spread a hole or an extra electron too widely, which makes such ions too stable. An anion counts only if it holds its electron, in ωB97M-V and at its own structure, since the energy of one that doesn't depends on the basis.", "CCSD(T)": "On BHandHLYP's determinant of the same state, in x2c-QZVPPall with diffuse s to f functions (on H, x2c-TZVPPall with diffuse s and p). The empty orbitals are cut to the natural ones with fillings over about 10⁻⁴, and MP2 adds the rest. The valence is correlated, with the outer core of groups 1 to 12 and the filled d shell of groups 13 and 14. It isn't extrapolated to a complete basis.", "shared_terms": "Every method's value includes the same spin–orbit shift, from two-component X2C with Boettger's screening, in a split-valence basis, with 30% exact and 70% non-collinear Slater exchange, whose spin part is scaled where a transition metal's spin would otherwise change. In tests that scaling itself lowered a state by up to 0.14 eV (2% of an ionisation energy), and which states had it isn't recorded. The shift can also miss much of a degenerate level's lowering, which matters most in small radicals of heavy metals. Adiabatic values and thresholds are for 0 K, with the same unscaled zero-point energies. Vertical ones have none. An affinity is positive where the anion lies below the neutral.", "neutrals_whose_search_was_refined_in_PBE0-D3(BJ)_in_dft": ["ZrCl3(OMe)", "ZrCl2(OMe)", "ZrCl3", "OCH3"]}, "checks_against_measurements": ["On 24 measured vertical ionisation energies of transition metals' compounds (d⁰ and d¹⁰ halides and oxides, metallocenes and two carbonyls), ωB97M-V is off by a mean of 0.22 eV (2.3%), which passes the limit of 5% that was set beforehand, as do its trends. It had no case like this one, so this counts as unchecked.", "On 23 measured adiabatic ionisation energies of transition metals' compounds (small oxides, carbonyls, Cp compounds and three monofluorides), ωB97M-V is off by a mean of 0.22 eV (2.9%), which passes the limit of 5% that was set beforehand, as do its trends. It had no case like this one, so this counts as unchecked.", "On 36 measured adiabatic electron affinities of transition metals' compounds (mostly oxides and carbonyls, with only two halides), ωB97M-V is off by a mean of 0.20 eV (9.8%), which passes the limit of 12% that was set beforehand, as do its trends. It had no case like this one, so this counts as unchecked.", "On 14 measured vertical detachment energies (two thirds of them of metal halides' closed-shell anions), ωB97M-V is off by a mean of 0.13 eV (2.7%), but that is too few to judge. It gave no value for 1 more. Its mean signed error is -2.0%, and its largest is 0.22 eV. Its differences between related molecules are 17% off, and 5 of the 5 that are clearly not zero have the right sign. The other methods' mean errors are PBE0-D3(BJ) 11.1% on 14, r²SCAN-D4 15.0% on 14, B2GP-PLYP-D3(BJ) 5.4% on 14, CCSD(T) 1.2% on 14.", "On 16 measured thresholds of dissociative ionisation (of halomethanes, three hydrides and three carbonyls), ωB97M-V is off by a mean of 0.25 eV (2.1%), which passes the limit of 3% that was set beforehand, as do its trends. It had no case like this one, so this counts as unchecked.", "Vertical affinities and the other thresholds have no check of their own."], "check_of_the_search": "120 of these molecules, of up to 25 atoms, were drawn at random and calculated again from other starts, with twice the search. Of 63 main-group ones, 59 kept their ionisation energies and adiabatic affinity within 0.05 eV (about 0.5% of an ionisation energy), and in 1 a value changed by over 0.2 eV or only one search found the ion. Of 57 with a transition metal, 54 kept their ionisation energies and adiabatic affinity within 0.05 eV (about 0.5% of an ionisation energy), and in none a value changed by over 0.2 eV or only one search found the ion.", "check_in_a_second_code": "Psi4 1.11 repeated ωB97M-V's single points for 56 small molecules drawn at random, from its own first guess and with no search for the electronic state. Of 99 adiabatic ionisation energies and affinities, 88 agree within 0.02 eV (about 0.2% of an ionisation energy, or 1% of an affinity), and 9 differ by over 0.1 eV. In 8 of those Psi4's total energies are the higher, as they would be if it stopped in a higher state. The median difference is 0.3 meV. ", "doubts": ["Some of these results are doubtful; see the notes after them."], "ionisation": {"vertical_ionisation_energy": {"eV": {"ωB97M-V": 11.36, "PBE0-D3(BJ)": 10.86, "r²SCAN-D4": 10.5, "B2GP-PLYP-D3(BJ)": 11.47, "CCSD(T)": 11.49}, "agreement": "They agree on its sign, and span 0.99 eV (9% of ωB97M-V's).", "of_which_eV": {"spin–orbit": -0.01}}, "adiabatic_ionisation_energy": {"eV": {"ωB97M-V": 10.55, "PBE0-D3(BJ)": 10.37, "r²SCAN-D4": 10.25, "B2GP-PLYP-D3(BJ)": 10.66, "CCSD(T)": 10.75}, "agreement": "They agree on its sign, and span 0.50 eV (5% of ωB97M-V's).", "of_which_eV": {"zero-point": -0.11, "spin–orbit": 0.0}}, "the_ion's_relaxation_from_the_neutral's_structure_in_ωB97M-V_eV": -0.72, "the_orbital_that_is_emptied_in_ωB97M-V": {"percent_on": {"O 2p": 46, "Cl 3p": 37, "H 1s": 9, "C 2p": 6}, "rms_radius_Å": 2.2, "without_that_electron_it_is_a": "doublet"}}, "attachment": {"vertical_electron_affinity": {"eV": {"ωB97M-V": 0.27, "PBE0-D3(BJ)": 0.24, "r²SCAN-D4": 0.24, "B2GP-PLYP-D3(BJ)": 0.09, "CCSD(T)": 0.13}, "agreement": "They agree on its sign, and span 0.18 eV (67% of ωB97M-V's).", "of_which_eV": {"spin–orbit": 0.01}}, "adiabatic_electron_affinity": {"eV": {"ωB97M-V": 1.04, "PBE0-D3(BJ)": 0.98, "r²SCAN-D4": 0.96, "B2GP-PLYP-D3(BJ)": 0.89, "CCSD(T)": 0.94}, "agreement": "They agree on its sign, and span 0.15 eV (14% of ωB97M-V's).", "of_which_eV": {"zero-point": 0.04, "spin–orbit": 0.0}}, "anion's_vertical_detachment_energy": {"eV": {"ωB97M-V": 1.92, "PBE0-D3(BJ)": 1.87, "r²SCAN-D4": 1.78, "B2GP-PLYP-D3(BJ)": 1.77, "CCSD(T)": 1.83}, "agreement": "They agree on its sign, and span 0.15 eV (8% of ωB97M-V's).", "of_which_eV": {"spin–orbit": 0.0}}, "the_ion's_relaxation_from_the_neutral's_structure_in_ωB97M-V_eV": -0.74, "the_extra_electron's_orbital_in_the_relaxed_anion_in_ωB97M-V": {"percent_on": {"Zr 4d": 68, "Zr 5s": 14, "Cl 3p": 9, "beyond the free atoms' filled and partly filled shells": 7}, "rms_radius_Å": 1.7, "without_that_electron_it_is_a": "singlet"}}, "breaking": {"a_threshold_is": "The least energy that an electron has to bring, for two parts at rest in their lowest forms. An ion can appear later than that, since no barrier or rate of breaking is calculated, and attachment happens only at the molecule's resonances, which aren't calculated either. A negative threshold means that the step gives out energy. To break a bond into neutrals or an ion pair, an electron usually has to excite the molecule first, which can take several eV more than the energy given. Only the breaks that are listed were calculated, and another, such as one within a ligand or the loss of H2 or HX, may need less.", "breaks": [{"parts": [{"species": "ZrCl2(OMe)", "name": "dichloro(methoxo)zirconium", "spins": {"ZrCl2(OMe)": "doublet", "ZrCl2(OMe)⁺": "singlet", "ZrCl2(OMe)⁻": "singlet"}, "in_ωB97M-V_eV": {"adiabatic ionisation energy": 7.17, "adiabatic electron affinity": 0.95}}, {"species": "Cl", "name": "chlorine atom", "spins": {"Cl": "doublet", "Cl⁺": "triplet", "Cl⁻": "singlet"}, "in_ωB97M-V_eV": {"adiabatic ionisation energy": 12.99, "adiabatic electron affinity": 3.59}}], "thresholds": [{"bond dissociation energy at 0 K": "ZrCl3(OMe) → ZrCl2(OMe) + Cl", "eV": {"ωB97M-V": 4.98, "PBE0-D3(BJ)": 4.96, "r²SCAN-D4": 5.03, "B2GP-PLYP-D3(BJ)": 5.04, "CCSD(T)": 4.99}, "agreement": "They agree on its sign, and span 0.08 eV (2% of ωB97M-V's).", "of_which_eV": {"zero-point": -0.05, "spin–orbit": -0.04}}, {"dissociative ionisation": "e⁻ + ZrCl3(OMe) → ZrCl2(OMe)⁺ + Cl + 2 e⁻", "eV": {"ωB97M-V": 12.14, "PBE0-D3(BJ)": 12.07, "r²SCAN-D4": 12.1, "B2GP-PLYP-D3(BJ)": 12.14, "CCSD(T)": 12.16}, "agreement": "They agree on its sign, and span 0.09 eV (1% of ωB97M-V's).", "of_which_eV": {"zero-point": -0.02, "spin–orbit": -0.04}, "dissociation_energy_of_ZrCl3(OMe)⁺_into_these_in_ωB97M-V_eV": 1.6}, {"dissociative ionisation": "e⁻ + ZrCl3(OMe) → ZrCl2(OMe) + Cl⁺ + 2 e⁻", "eV": {"ωB97M-V": 17.96, "PBE0-D3(BJ)": 17.93, "r²SCAN-D4": 18.05, "B2GP-PLYP-D3(BJ)": 17.93, "CCSD(T)": 17.89}, "agreement": "They agree on its sign, and span 0.16 eV (1% of ωB97M-V's).", "of_which_eV": {"zero-point": -0.05, "spin–orbit": -0.01}, "dissociation_energy_of_ZrCl3(OMe)⁺_into_these_in_ωB97M-V_eV": 7.42}, {"dissociative attachment": "e⁻ + ZrCl3(OMe) → ZrCl2(OMe)⁻ + Cl", "eV": {"ωB97M-V": 4.03, "PBE0-D3(BJ)": 4.16, "r²SCAN-D4": 4.23, "B2GP-PLYP-D3(BJ)": 4.13, "CCSD(T)": 3.97}, "agreement": "They agree on its sign, and span 0.26 eV (6% of ωB97M-V's).", "of_which_eV": {"zero-point": -0.08, "spin–orbit": -0.04}, "dissociation_energy_of_ZrCl3(OMe)⁻_into_these_in_ωB97M-V_eV": 5.07}, {"dissociative attachment": "e⁻ + ZrCl3(OMe) → ZrCl2(OMe) + Cl⁻", "eV": {"ωB97M-V": 1.39, "PBE0-D3(BJ)": 1.44, "r²SCAN-D4": 1.45, "B2GP-PLYP-D3(BJ)": 1.53, "CCSD(T)": 1.47}, "agreement": "They agree on its sign, and span 0.14 eV (10% of ωB97M-V's).", "of_which_eV": {"zero-point": -0.05, "spin–orbit": 0.0}, "dissociation_energy_of_ZrCl3(OMe)⁻_into_these_in_ωB97M-V_eV": 2.43}, {"ion pair": "e⁻ + ZrCl3(OMe) → ZrCl2(OMe)⁺ + Cl⁻ + e⁻", "eV": {"ωB97M-V": 8.56, "PBE0-D3(BJ)": 8.55, "r²SCAN-D4": 8.53, "B2GP-PLYP-D3(BJ)": 8.63, "CCSD(T)": 8.63}, "agreement": "They agree on its sign, and span 0.10 eV (1% of ωB97M-V's).", "of_which_eV": {"zero-point": -0.02, "spin–orbit": 0.0}}]}, {"parts": [{"species": "ZrCl3", "name": "zirconium trichloride", "spins": {"ZrCl3": "doublet", "ZrCl3⁺": "singlet", "ZrCl3⁻": "singlet"}, "in_ωB97M-V_eV": {"adiabatic ionisation energy": 7.89, "adiabatic electron affinity": 1.42}}, {"species": "OCH3", "name": "methoxy radical", "spins": {"OCH3": "doublet", "OCH3⁺": "singlet", "OCH3⁻": "singlet"}, "in_ωB97M-V_eV": {"adiabatic ionisation energy, to OCH3⁺ (rearranged)": 7.17, "adiabatic electron affinity": 1.46}, "notes": ["OCH3⁺ has 1 stretched or broken C–H bond (1.89 Å) and 1 new O–H contact at a bonding distance (0.98 Å).", "In the search's def2-SVP, the lowest form with the neutral's bonds is a triplet 3.5 eV higher, which may not be a minimum."]}], "thresholds": [{"bond dissociation energy at 0 K": "ZrCl3(OMe) → ZrCl3 + OCH3", "eV": {"ωB97M-V": 4.94, "PBE0-D3(BJ)": 4.82, "r²SCAN-D4": 4.83, "B2GP-PLYP-D3(BJ)": 5.11, "CCSD(T)": 5.12}, "agreement": "They agree on its sign, and span 0.30 eV (6% of ωB97M-V's).", "of_which_eV": {"zero-point": -0.15, "spin–orbit": 0.0}}, {"dissociative ionisation": "e⁻ + ZrCl3(OMe) → ZrCl3⁺ + OCH3 + 2 e⁻", "eV": {"ωB97M-V": 12.83, "PBE0-D3(BJ)": 12.63, "r²SCAN-D4": 12.6, "B2GP-PLYP-D3(BJ)": 12.94, "CCSD(T)": 13.0}, "agreement": "They agree on its sign, and span 0.40 eV (3% of ωB97M-V's).", "of_which_eV": {"zero-point": -0.13, "spin–orbit": 0.0}, "dissociation_energy_of_ZrCl3(OMe)⁺_into_these_in_ωB97M-V_eV": 2.28}, {"dissociative ionisation": "e⁻ + ZrCl3(OMe) → ZrCl3 + OCH3⁺ (rearranged) + 2 e⁻", "eV": {"ωB97M-V": 12.11, "PBE0-D3(BJ)": 12.19, "r²SCAN-D4": 12.27, "B2GP-PLYP-D3(BJ)": 12.29, "CCSD(T)": 12.26}, "agreement": "They agree on its sign, and span 0.18 eV (1% of ωB97M-V's).", "of_which_eV": {"zero-point": -0.04, "spin–orbit": 0.0}, "dissociation_energy_of_ZrCl3(OMe)⁺_into_these_in_ωB97M-V_eV": 1.57}, {"dissociative attachment": "e⁻ + ZrCl3(OMe) → ZrCl3⁻ + OCH3", "eV": {"ωB97M-V": 3.52, "PBE0-D3(BJ)": 3.53, "r²SCAN-D4": 3.54, "B2GP-PLYP-D3(BJ)": 3.81, "CCSD(T)": 3.67}, "agreement": "They agree on its sign, and span 0.29 eV (8% of ωB97M-V's).", "of_which_eV": {"zero-point": -0.17, "spin–orbit": 0.0}, "dissociation_energy_of_ZrCl3(OMe)⁻_into_these_in_ωB97M-V_eV": 4.56}, {"dissociative attachment": "e⁻ + ZrCl3(OMe) → ZrCl3 + OCH3⁻", "eV": {"ωB97M-V": 3.48, "PBE0-D3(BJ)": 3.45, "r²SCAN-D4": 3.44, "B2GP-PLYP-D3(BJ)": 3.61, "CCSD(T)": 3.58}, "agreement": "They agree on its sign, and span 0.17 eV (5% of ωB97M-V's).", "of_which_eV": {"zero-point": -0.18, "spin–orbit": 0.0}, "dissociation_energy_of_ZrCl3(OMe)⁻_into_these_in_ωB97M-V_eV": 4.52}, {"ion pair": "e⁻ + ZrCl3(OMe) → ZrCl3⁻ + OCH3⁺ (rearranged) + e⁻", "eV": {"ωB97M-V": 10.69, "PBE0-D3(BJ)": 10.9, "r²SCAN-D4": 10.98, "B2GP-PLYP-D3(BJ)": 10.99, "CCSD(T)": 10.81}, "agreement": "They agree on its sign, and span 0.30 eV (3% of ωB97M-V's).", "of_which_eV": {"zero-point": -0.06, "spin–orbit": 0.0}}]}], "notes": ["In ωB97M-V the lowest dissociative ionisation here is e⁻ + ZrCl3(OMe) → ZrCl3 + OCH3⁺ (rearranged) + 2 e⁻, at 12.11 eV. Another is lower in PBE0-D3(BJ), r²SCAN-D4, B2GP-PLYP-D3(BJ) and CCSD(T).", "Of the thresholds given, the lowest whose ion keeps its own bonds is e⁻ + ZrCl3(OMe) → ZrCl2(OMe)⁺ + Cl + 2 e⁻, at 12.14 eV.", "In ωB97M-V the lowest dissociative attachment here is e⁻ + ZrCl3(OMe) → ZrCl2(OMe) + Cl⁻, at 1.39 eV. It's the lowest in the other methods too."]}, "structures": [{"species": "ZrCl3(OMe)", "spin": "singlet", "in_ωB97X-D3(BJ)": {"parts": [{"part": "Zr", "count": 1, "Hirshfeld_charge_e": 0.7}, {"part": "Cl", "count": 3, "distances_Å": {"Zr–Cl": 2.34}, "Hirshfeld_charge_e": -0.2}, {"part": "OMe", "count": 1, "distances_Å": {"Zr–O": 1.866}, "Hirshfeld_charge_e": -0.11}], "angles_degrees": {"Cl–Zr–Cl": [110, 111], "Cl–Zr–O": [108, 109]}, "zero_point_energy_eV": 1.244, "atoms_Å": "Zr 0.000 0.000 0.000; Cl -1.132 0.700 -1.924; Cl -0.140 1.626 1.677; Cl 2.238 -0.473 -0.491; C -1.427 -2.749 1.064; O -0.811 -1.563 0.618; H -1.922 -2.564 2.020; H -0.671 -3.527 1.190; H -2.166 -3.073 0.328"}}, {"species": "ZrCl3(OMe)⁺", "spin": "doublet", "⟨S²⟩_in_ωB97M-V": 0.75, "starts_relaxed": {"by the learned potential": 20, "by DFT": 3}, "in_ωB97X-D3(BJ)": {"parts": [{"part": "Zr", "count": 1, "Hirshfeld_charge_e": 0.8, "Hirshfeld_spin": 0.01}, {"part": "Cl", "count": 3, "distances_Å": {"Zr–Cl": 2.275}, "Hirshfeld_charge_e": -0.07, "Hirshfeld_spin": 0.02}, {"part": "OMe", "count": 1, "distances_Å": {"Zr–O": 2.155}, "Hirshfeld_charge_e": 0.41, "Hirshfeld_spin": 0.96}], "angles_degrees": {"Cl–Zr–Cl": [113, 115], "Cl–Zr–O": [104, 107]}, "zero_point_energy_eV": 1.135, "atoms_Å": "Zr 0.000 0.000 0.000; Cl -1.031 0.522 -1.959; Cl -0.751 1.243 1.755; Cl 2.270 -0.101 -0.105; C -1.500 -2.695 1.280; O -0.702 -1.987 0.450; H -1.992 -2.110 2.056; H -0.901 -3.551 1.669; H -2.210 -3.269 0.637"}}, {"species": "ZrCl3(OMe)⁻", "spin": "doublet", "⟨S²⟩_in_ωB97M-V": 0.75, "starts_relaxed": {"by the learned potential": 20, "by DFT": 3}, "in_ωB97X-D3(BJ)": {"parts": [{"part": "Zr", "count": 1, "Hirshfeld_charge_e": 0.4, "Hirshfeld_spin": 0.84}, {"part": "Cl", "count": 3, "distances_Å": {"Zr–Cl": 2.455}, "Hirshfeld_charge_e": -0.37, "Hirshfeld_spin": 0.04}, {"part": "OMe", "count": 1, "distances_Å": {"Zr–O": 1.95}, "Hirshfeld_charge_e": -0.29, "Hirshfeld_spin": 0.04}], "angles_degrees": {"Cl–Zr–Cl": [97, 136], "Cl–Zr–O": [99, 137]}, "zero_point_energy_eV": 1.201, "atoms_Å": "Zr 0.000 0.000 0.000; Cl -0.482 1.101 -2.141; Cl -1.107 1.646 1.440; Cl 2.320 -0.622 -0.488; C -1.321 -2.772 1.094; O -0.569 -1.621 0.922; H -2.025 -2.655 1.930; H -0.672 -3.631 1.315; H -1.904 -3.013 0.193"}}], "notes_on_the_results": {"doubts": ["The methods disagree on the spin of ZrCl3⁻: the triplet is lower in PBE0-D3(BJ), by up to 0.02 eV. The relaxed ZrCl3⁻ is taken as the singlet in every method.", "In the reference determinant of B2GP-PLYP-D3(BJ), ZrCl3⁻ is a mixture of spins (⟨S²⟩ is 0.62, against 0.00 for a pure singlet), which makes B2GP-PLYP-D3(BJ) less sure."]}, "run_times": ["ωB97X-D3(BJ) relaxations of a neutral species, with its vibrations, and its single points in four functionals and with spin–orbit coupling, and its ions at that structure, its Hartree–Fock orbitals and its dipole in small fields, in PySCF, 2 runs (8 to 9 atoms): 695 to 1,060 s each on 8 vCPUs (AMD EPYC).", "CCSD(T) in a quadruple-zeta basis, in PySCF, 18 runs (4 to 9 atoms): 79 to 6,871 s each on 16 vCPUs (AMD EPYC, Intel Xeon).", "search over the ions' shapes, conformers and spins, with the learned potential OrbMol-v2, 4 runs (4 to 9 atoms): 20 to 40 s each on 4 vCPUs (AMD EPYC, Intel Xeon).", "ωB97X-D3(BJ) relaxations of a cation, with its vibrations, and its single points in four functionals and with spin–orbit coupling, in PySCF, 2 runs (8 to 9 atoms): 772 to 1,121 s each on 8 vCPUs (AMD EPYC).", "ωB97X-D3(BJ) relaxations of an anion, with its vibrations, and its single points in four functionals and with spin–orbit coupling, in PySCF, 2 runs (8 to 9 atoms): 1,114 to 1,144 s each on 8 vCPUs (AMD EPYC).", "ωB97X-D3(BJ) relaxations of a neutral species, with its vibrations, and its single points in four functionals and with spin–orbit coupling, and its ions at that structure, its Hartree–Fock orbitals and its dipole in small fields, in PySCF, 3 runs (1 to 5 atoms): 20 to 479 s each on 4 vCPUs (AMD EPYC).", "CCSD(T) in a quadruple-zeta basis, in PySCF, 6 runs (1 to 5 atoms): 6 to 30 s each on 4 vCPUs (AMD EPYC).", "ωB97X-D3(BJ) relaxations of a cation, with its vibrations, and its single points in four functionals and with spin–orbit coupling, in PySCF, 3 runs (1 to 5 atoms): 14 to 255 s each on 4 vCPUs (AMD EPYC).", "ωB97X-D3(BJ) relaxations of an anion, with its vibrations, and its single points in four functionals and with spin–orbit coupling, in PySCF, 3 runs (1 to 5 atoms): 13 to 1,141 s each on 4 vCPUs (AMD EPYC)."]}